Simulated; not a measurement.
{"formula": "Zr2Ni2Cu2InAl", "space_group": "P-4m2", "property": "orbital make-up of the electronic states", "method": {"name": "r²SCAN, with Löwdin's projections of the states", "program": "our DFT code", "known_error": "In our tests on 61 crystals, our DFT code and VASP agreed within 0.05 eV on a centre and 1 point on a share nine times in ten, but another choice of orbitals often changes a share by 10 to 60% of itself, and typically moves a centre by 0.1 eV, or by 0.3 for an early metal's d and 0.7 for a metal's p."}, "notes": ["Our DFT code projects the states on free atoms' orbitals, made orthogonal by Löwdin's method, and our own script averages over energy, so counts and shares are approximate.", "A shell's centre is the mean energy of the middle 80% of its filled states, over all its element's atoms, and its marks are the means around their 10% and 90% points. Its count includes its share of the bonds, so a formally empty shell has one too.", "Energies are from the Fermi level, and states are counted down to −12 eV, or −17 for Zr 4d, In 5s, In 5p and Al 3p. A shell may have gaps between its marks, so its centre is a mean and needn't be a level. Weight in a distant band can pull a mark far out, and the centre too.", "Densities of states are of both spins, and are converged to about 5%, except beside narrow peaks and in dips. Those at the Fermi level are averaged over about 0.1 eV, so beside a steep edge they take in its tail.", "The rest of the states lies in shells that aren't named, such as most elements' outer s, or in no orbital, as between the atoms. Most metals' empty p shells aren't projected on, so their neighbours' counts and shares take in part of that weight.", "These states are calculated without spin–orbit coupling, which would split In 5p."], "values": {"filled_shells": {"Zr 4d": {"electrons_per_atom": 3.3, "centre_eV": -2.49, "lower_mark_eV": -5.3, "upper_mark_eV": -0.4}, "Ni 3d": {"electrons_per_atom": 8.9, "centre_eV": -1.84, "lower_mark_eV": -3.0, "upper_mark_eV": -0.8}, "Cu 3d": {"electrons_per_atom": 9.7, "centre_eV": -3.47, "lower_mark_eV": -4.2, "upper_mark_eV": -2.3}, "In 5s": {"electrons_per_atom": 1.2, "centre_eV": -6.65, "lower_mark_eV": -8.3, "upper_mark_eV": -2.8}, "In 5p": {"electrons_per_atom": 2.7, "centre_eV": -3.05, "lower_mark_eV": -5.6, "upper_mark_eV": -0.6}, "Al 3p": {"electrons_per_atom": 2.7, "centre_eV": -3.07, "lower_mark_eV": -5.5, "upper_mark_eV": -0.6}}, "states_at_the_fermi_level_per_eV_per_atom": 0.41, "mean_states_per_eV_per_atom_in_ranges_from_the_fermi_level": {"−1.5 to 0 eV": 0.71, "−0.3 to 0 eV": 0.62, "0 to 0.3 eV": 0.27, "0 to 1.5 eV": 0.3}, "shares_at_the_fermi_level_percent": {"Zr 4d": 41, "Ni 3d": 27, "Cu 3d": 9, "Al 3p": 9, "In 5p": 6, "the rest": 8}, "states_at_the_fermi_level_per_eV_per_atom_of_its_element": {"Zr 4d": 0.66, "Ni 3d": 0.44, "Cu 3d": 0.15, "In 5s": 0.01, "In 5p": 0.21, "Al 3p": 0.29}}, "structure": {"cell": {"a": 4.403, "c": 6.245}, "sites": [["Zr", "1a", 0, 0, 0], ["Zr", "1c", 0.5, 0.5, 0.5], ["Ni", "2g", 0, 0.5, 0.2675], ["Cu", "2g", 0, 0.5, 0.7336], ["In", "1b", 0.5, 0.5, 0], ["Al", "1d", 0, 0, 0.5]], "relaxed_in": "r²SCAN", "starting_structure": "a calculated one from the Open Quantum Materials Database"}, "ground_state": {"method": "r²SCAN", "program": "our DFT code", "energy_above_hull_meV_per_atom": 11, "magnetic_order": "none"}, "notes_on_the_results": {"notes": ["Within 1.5 eV of the Fermi level the density of states, per eV and atom and averaged over about 0.1 eV, is highest (0.99) at −1.10 eV. It stays above half of that from −1.28 to −0.08 eV. Within 1.5 eV of the Fermi level it is lowest (0.19) at +0.35 eV."]}, "run_times": {"this_property": ["Our DFT code, r²SCAN single point with density of states (8 atoms, 384 k-points, 2,475-point k-mesh for the density of states): 19 s on 16 vCPUs (AMD EPYC)."]}}